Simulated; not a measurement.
{"formula": "K2TiF8", "space_group": "C2/m", "property": "electric field gradients and quadrupole couplings", "method": {"name": "r²SCAN", "program": "dft", "known_error": "In our tests on 74 crystals, 83 quadrupole couplings of various elements lay typically 10% from the measured ones, and within 25% four times in five, though small ones can be far off."}, "notes": ["The gradients are for atoms at rest. Vzz is the tensor's principal value of largest size. A coupling is the size of eQVzz/h, for the isotope's tabulated quadrupole moment Q (Stone, IAEA, INDC(NDS)-0833, 2021). A site's number counts its element's sites in the structure's order.", "The remaining notes are on the crystal's structure and ground state.", "The gap of a halide in r²SCAN is typically 25 to 35% too narrow, by our tests."], "structure": {"cell": {"a": 10.574, "b": 5.844, "c": 6.538, "beta": 118.84}, "sites": [["K", "4i", 0.252, 0, 0.7531], ["Ti", "2a", 0, 0, 0], ["F", "4i", 0.165, 0, 0.2988], ["F", "4i", 0.4248, 0, 0.4603], ["F", "8j", 0.0838, 0.2242, 0.9011]], "relaxed_in": "r²SCAN", "starting_structure": "a calculated one from the Alexandria database"}, "values": {"sites": {"K": {"Vzz_1e21_V_per_m2": -1.7, "asymmetry": 0.53, "isotope": "39K", "quadrupole_coupling_size_MHz": 2.48, "highest_NQR_line_MHz": 1.29}, "Ti": {"Vzz_1e21_V_per_m2": 1.88, "asymmetry": 0.32, "Vzz_axis": "towards a neighbouring F", "isotope": "49Ti", "quadrupole_coupling_size_MHz": 11.2, "highest_NQR_line_MHz": 2.38}, "F1": {"Vzz_1e21_V_per_m2": 4.9, "asymmetry": 0.1}, "F2": {"Vzz_1e21_V_per_m2": 61.4, "asymmetry": 0.02}, "F3": {"Vzz_1e21_V_per_m2": 3.66, "asymmetry": 0.13}}}, "ground_state": {"method": "r²SCAN", "program": "dft", "energy_above_hull_meV_per_atom": 24, "magnetic_order": "none"}, "run_times": {"this_property": ["r²SCAN single point with electric field gradients (11 atoms, 240 k-points): 19 s on 4 vCPUs (Intel Xeon)."]}}